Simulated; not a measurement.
{"formula": "PrBr3", "space_group": "P6_3/m", "property": "Seebeck coefficient against doping and temperature", "of": {"carriers": "electrons"}, "method": {"name": "Boltzmann equation at a constant relaxation time, on HSE06's bands without spin–orbit coupling, as our own script fitted them to its levels and r²SCAN's", "program": "Our DFT code and BoltzTraP2 26.3.1", "known_error": "In our only tests with gaps over 1 eV in r²SCAN, on three oxides and TiCoSb, whose gaps reach 2.2 eV, it fell short of all 14 measured coefficients, typically by a third. Those tests were with spin–orbit coupling."}, "notes": ["BoltzTraP2 interpolated the bands from 109 k-points that symmetry leaves distinct, and misses further points near the edges by about 3 meV.", "Each mass is that of one parabolic band with as many electrons and the same conductivity or Seebeck coefficient.", "The values without an axis are for grains of all orientations side by side.", "While one sign of carrier conducts, the coefficient depends on how the relaxation time changes with energy, and not on its length. The second set of values has scattering in proportion to the density of states, which in doped crystals missed measurements by more, nearly always falling short, and sometimes had the wrong sign.", "Doping only moves the Fermi level in the static crystal's bands, which is crude at 10²¹ per cm³. Phonon drag and polarons are left out, and whether the crystal can be so doped or so heated isn't calculated.", "The remaining notes are on the crystal's structure and ground state.", "Pr is calculated as trivalent, with its 4f electrons held in the core, so their moment and levels are left out. Its PAW file is pslibrary's, regenerated with an added f projector that was set by agreement with VASP.", "The gap in r²SCAN+rVV10 is usually too narrow, but the 4f levels that are left out, above all Pr's and Tb's, can really lie inside a wide gap, and make the real one narrower still."], "caution": "Some of these results are doubtful; see the notes after them.", "values": {"net_doping_per_cm3": [1e+18, 1e+19, 1e+20, 1e+21], "seebeck_coefficient_microvolt_per_K": {"300 K": [-504, -308, -134, -67], "600 K": [-623, -426, -241, -125], "900 K": [-713, -516, -324, -170]}, "seebeck_coefficient_with_scattering_by_density_of_states_microvolt_per_K": {"300 K": [-444, -250, -81, 10], "600 K": [-536, -339, -150, -14], "900 K": [-604, -406, -212, -58]}, "seebeck_coefficient_by_axis_microvolt_per_K": {"a": {"300 K": [-499, -303, -126, -49], "600 K": [-602, -404, -217, -98], "900 K": [-679, -482, -289, -134]}, "c": {"300 K": [-512, -316, -146, -81], "600 K": [-649, -452, -269, -145], "900 K": [-746, -548, -356, -195]}}, "conductivity_over_relaxation_time_1e18_per_ohm_m_s": {"300 K": [0.024, 0.24, 2.2, 13], "600 K": [0.019, 0.19, 1.8, 13], "900 K": [0.015, 0.15, 1.4, 11]}, "conductivity_over_relaxation_time_by_axis_1e18_per_ohm_m_s": {"a": {"300 K": [0.022, 0.22, 2.0, 8.9], "600 K": [0.016, 0.16, 1.4, 8.2], "900 K": [0.011, 0.11, 1.0, 7.0]}, "c": {"300 K": [0.028, 0.28, 2.7, 23], "600 K": [0.025, 0.25, 2.4, 22], "900 K": [0.022, 0.22, 2.2, 20]}}, "fermi_level_above_the_conduction_band_bottom_eV": {"300 K": [-0.09, -0.02, 0.06, 0.22], "600 K": [-0.24, -0.12, 0.01, 0.19], "900 K": [-0.43, -0.25, -0.07, 0.15]}, "conductivity_mass_in_electron_masses": {"300 K": [1.2, 1.2, 1.3, 2.1], "600 K": [1.5, 1.5, 1.6, 2.2], "900 K": [1.9, 1.9, 2.0, 2.5]}, "seebeck_mass_in_electron_masses": {"300 K": [1.1, 1.1, 1.1, 2.3], "600 K": [1.4, 1.4, 1.5, 2.4], "900 K": [1.8, 1.8, 1.9, 2.5]}, "highest_power_factor_over_relaxation_time_1e10_W_per_m_K2_s": {"300 K": 6.0, "600 K": 20, "900 K": 33}, "doping_at_that_power_factor_per_cm3": {"300 K": 1e+21, "600 K": 1e+21, "900 K": 1e+21}, "seebeck_coefficient_at_that_power_factor_microvolt_per_K": {"300 K": -67, "600 K": -125, "900 K": -170}, "with_a_coefficient_of_at_least_100_microvolt_per_K": {"highest_power_factor_over_relaxation_time_1e10_W_per_m_K2_s": {"300 K": 3.9}, "doping_at_that_power_factor_per_cm3": {"300 K": 9e+19}, "seebeck_coefficient_at_that_power_factor_microvolt_per_K": {"300 K": -139}}, "gap_of_these_bands_eV": 4.5}, "structure": {"cell": {"a": 7.938, "c": 4.435}, "sites": [["Pr", "2c", "1/3", "2/3", 0.25], ["Br", "6h", 0.3842, 0.0859, 0.25]], "relaxed_in": "r²SCAN+rVV10", "starting_structure": "a measured one from the Crystallography Open Database"}, "ground_state": {"method": "r²SCAN+rVV10", "program": "our DFT code", "energy_above_hull_meV_per_atom": 0, "magnetic_order_without_4f_moments": "none"}, "notes_on_the_results": {"notes": ["The bands are r²SCAN's, corrected by a fit to HSE06's own levels at 57 k-points. Near the edges the fit misses a point that is left out of it by about 2 meV, on average.", "The bands have a gap of 4.50 eV, against a gap of 3.89 eV in r²SCAN. The 4f electrons of Pr are held in the core. That leaves out their moments, which would scatter the carriers, and their levels, which may lie in the gap and trap them.", "Within 0.3 eV of their bottom, the conduction bands have minima at Γ (one valley) and at a point near k = (0.07, 0.3, 0) (6 valleys, 0.27 eV higher). Here k is in the reciprocal axes of the conventional cell. Valleys with a barrier of under 15 meV between them count as one.", "These bands leave out spin–orbit coupling, which our DFT code can't give with the PAW files that we made to hold 4f in the core. It would change the coefficient wherever it splits or moves a band's edge. In VASP's r²SCAN, the bands have a gap of 3.70 eV with it, and a gap of 3.89 eV without.", "The highest power factor is sought among the dopings of 10¹⁷ to 10²¹ per cm³ that give the coefficient the carriers' own sign, and leave the Fermi level within 0.5 eV of the gap. At 300, 600 and 900 K it is still rising at one of those limits. At 300 K its coefficient is under 100 μV/K in size, so the carriers' own conduction of heat would leave a poor thermoelectric.", "The remaining notes are on the crystal's structure and ground state.", "Only estimates put some other structures of this formula higher, so one may still be lower. They rest partly on a stored DFT result in VASP's r²SCAN, shifted by a fit to the scale of our DFT code's r²SCAN+rVV10, and partly on a structure that a learned potential relaxed, and DFT didn't."]}, "run_times": {"this_property": ["Our DFT code, r²SCAN single point, 2 runs (8 atoms): 6 s (45 k-points) and 10 s (225 k-points) on 4 vCPUs (Intel Xeon).", "Our DFT code, r²SCAN single point with band energies, 8 runs (8 atoms, 45 k-points): from 6 s (bands at 4 k-points) to 33 s (bands at 83 k-points) on 4 vCPUs (Intel Xeon), summing to 1.7 min.", "Gaussian-process model of a hybrid's correction to the bands, 3 runs: 1 to 2 s each on 4 vCPUs (AMD EPYC), summing to 4 s.", "Our DFT code, HSE06 single point with band energies, 2 runs (8 atoms, 45 k-points, light settings): 2.3 min (bands at 28 k-points) and 2.5 min (bands at 20 k-points) on 16 vCPUs (AMD EPYC).", "BoltzTraP2, band interpolation and Boltzmann transport (8 atoms, 14 bands, 109 irreducible k-points): 6 s on 4 vCPUs (AMD EPYC).", "BoltzTraP2, band interpolation and search for valleys (8 atoms, 14 bands, 109 irreducible k-points): 3 s on 4 vCPUs (AMD EPYC).", "Together these used 85 vCPU-minutes."]}}